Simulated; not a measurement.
{"fragment": "PO", "formula": "PO", "face": "Ir(211)", "about": "Part of a survey of atoms and small clusters of C, B, Si and P, some with N or O, which a precursor or co-reactant might leave in the thermal atomic layer deposition of Ir on itself. The slab was cut from the crystal at rev-vdW-DF2's lattice (a = 3.859 Å), and is 8.5 Å thick, with its lowest 50% of atoms held. It has (111) terraces three atoms wide, between (100) steps. In rev-vdW-DF2's tests of this slab with Cl, CO and an adatom, a finer k-mesh than the energies' moved an energy of adsorption by up to 0.008 eV (0.4%), a wider cell (where the site was the same) by 0.009 eV (0.5%), and more held layers by 0.02 eV (1.2%), where the percentages are of those energies' mean size.", "method": "Plane-wave PAW DFT. rev-vdW-DF2 made the structures and vibrations, from starts that learned potentials proposed, and r²SCAN+rVV10, optB88-vdW and RPBE are single points on those structures. optB88-vdW is close kin to rev-vdW-DF2, so their agreement shows little, and RPBE has no dispersion, so it binds large fragments too weakly. A star marks what is adsorbed. Each fragment is alone in its cell on a clean face, where a film that grows is crowded and rough. Energies are electronic, with no zero-point energy unless they say so. The slab is Ir72, with its lowest 36 atoms held, in a cell of 1.09 nm² by 25 Å, with a dipole correction. Its k-mesh is 2×2 shifted for structures and 3×3 shifted for energies, which are extrapolated from a Gaussian smearing of 0.2 eV. Each energy had a search for lower electronic states. rev-vdW-DF2's also tested for a magnet, and the other methods have spin only where it found one. Free molecules and solids were relaxed in rev-vdW-DF2 too, in cells and meshes of their own, and each method has one cutoff for them and the slab. Atoms count as bonded within 1.22 times the sum of their covalent radii plus 0.1 Å, and hollows of different stacking aren't told apart. Wavenumbers are with the slab held still, so by the reduced mass the stretch of a bond to one of its atoms is too low, by up to about half where that atom is much the lighter.", "search": "The learned potential PET-MAD relaxed 40 starts, which were made by docking it at random sites. It then tried 16 changes to the lowest. Another learned potential relaxed 48 more starts. DFT relaxed 4 of the proposed structures.", "known_errors": ["Against 9 binding energies of H, O and small molecules on Ru, Rh and Ir, derived from measurements, the mean absolute error was 0.33 eV (29% of the mean size) in rev-vdW-DF2, 0.49 (43%) in r²SCAN+rVV10, 0.33 (29%) in optB88-vdW and 0.29 (25%) in RPBE. In rev-vdW-DF2, all of them were too strong. RPBE's error is mostly that of NH₃ and two alkanes, which it binds too weakly or not at all. In rev-vdW-DF2, 7 differences between them of over 0.2 eV (0.61 on average) were 25% off, and 100% had the right sign. So rev-vdW-DF2 missed our pass mark (0.2 eV and 25%, with differences under 50% off and 85% right in sign). Trends between faces are barely tested. No measured case had a halogen, a precursor or a large ligand, or was on Mo or a compound.", "No measured case had B, Si, P, a bare cluster or a C–C scission, and the error in an energy of formation grows with each atom.", "A random 75 early fragments were searched again, about three times as hard and from another seed. In rev-vdW-DF2 that found a state over 0.1 eV lower (3% of a mean formation energy) in 6 of them, by at most 0.8 eV. The larger ones among them had had about 50 to 65 starts on PET-MAD, where later ones have 112."], "formation_energy_eV": {"reaction": "H2O(g) + PH3(g) → PO* + 2.5 H2(g)", "rev-vdW-DF2": -2.56, "r²SCAN+rVV10": -2.91, "optB88-vdW": -2.46, "RPBE": -1.91, "range": "1.00 eV, 41% of their mean size (0.45 eV without RPBE)", "signs": "agree"}, "in_rev-vdW-DF2": {"bonded": "P to 4 Ir", "bonds_to_the_slab_Å": {"P2–Ir(s)": [2.37, 2.37, 2.43, 2.43]}, "own_bonds_Å": {"O1–P2": 1.5}, "bader_charge_e": -0.03, "bader_charges_e": {"O1": -1.3, "P2": 1.27}, "work_function_eV": {"clean": 5.53, "with_it": 5.97}, "d_band_centre_of_the_bonded_atoms_when_clean_eV": -2.06, "largest_move_of_a_slab_atom_Å": 0.08, "wavenumbers_cm-1": "118 148 242 254 271 1143", "poses_and_their_eV_above_it_on_the_structures_mesh": [["P to 4 Ir", 0.0], ["P to 3 Ir", 0.48]], "structure_Å": "O1 0.00 0.00 1.84; P2 -0.55 -0.67 0.62; Ir(s) -1.28 0.61 -1.31; Ir(s) 0.85 -1.13 -1.31; Ir(s) -2.78 -1.22 0.02; Ir(s) -0.64 -2.96 0.02"}, "run_times": ["a search for a fragment's poses with the learned potential PET-MAD (74 atoms): 136 s on 16 vCPUs (Intel Xeon).", "relaxations with a learned potential, and not DFT (74 atoms): 4 s on one shared H100.", "rev-vdW-DF2 relaxation of a slab, 5 runs (72 to 74 atoms): 37 to 429 s each on 16 vCPUs (AMD EPYC, Intel Xeon).", "rev-vdW-DF2 single point on a slab, with a search for lower electronic states, 3 runs (72 to 74 atoms): 23 to 706 s each on 16 vCPUs (AMD EPYC, Intel Xeon).", "r²SCAN+rVV10 single point on a slab, with a search for lower electronic states, 2 runs (72 to 74 atoms): 120 to 532 s each on 16 vCPUs (AMD EPYC, Intel Xeon).", "optB88-vdW single point on a slab, with a search for lower electronic states, 2 runs (72 to 74 atoms): 48 to 54 s each on 16 vCPUs (AMD EPYC).", "RPBE single point on a slab, with a search for lower electronic states, 2 runs (72 to 74 atoms): 37 to 65 s each on 16 vCPUs (AMD EPYC).", "rev-vdW-DF2 force constants of an adsorbate by finite differences in the DFT code (74 atoms): 429 s on 16 vCPUs (AMD EPYC)."]}